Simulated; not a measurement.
{"formula": "AuVS2", "space_group": "P6_3/mmc", "property": "infrared spectrum", "method": {"name": "r²SCAN+U (U = 1 eV on V), from the harmonic vibrations at Γ and the Born charges, with those charges from Berry phases, and with the electronic permittivity in HSE06", "program": "dft", "known_error": "In our tests of r²SCAN on 200 measured infrared and Raman lines of 41 crystals, half of the frequencies were within 1.6% and nine in ten within 7%, soft ones worst, but no intensity was compared with a measurement; none of those tests was on a magnet or was in r²SCAN+U."}, "notes": ["By symmetry, the optical modes are 5A2, seen in Raman spectra alone; and 5A1 + 5B1 + 6B2, seen in both Raman and infrared spectra.", "Only a few kinds of bond are examined in naming a mode's motion, so it may also stretch others.", "The lines are at their harmonic, transverse frequencies. Stability away from Γ wasn't calculated. Intensities are areas, averaged over directions and for a mole of the formula as it's written. A relative one has the largest as 100, and is null where symmetry forbids the line. Brackets give the direction of the field that is absorbed. Only the main shares of the kinetic energy are given.", "The values leave out spin–orbit coupling.", "The remaining notes are on the crystal's structure and ground state.", "r²SCAN can choose the wrong magnetic order, or give one to a crystal that really has none."], "caution": "The crystal's structure or ground state is in some doubt; see the notes after the results.", "structure": {"cell": {"a": 3.252, "c": 14.995}, "sites": [["Au", "2a", 0, 0, 0], ["V", "2c", "1/3", "2/3", 0.25], ["S", "4e", 0, 0, 0.1552]], "relaxed_in": "r²SCAN", "starting_structure": "a calculated one from the Alexandria database"}, "values": {"infrared_active_lines": 16, "strongest_line_cm-1": 347, "its_intensity_km_per_mol": 154, "total_intensity_km_per_mol": 342, "highest_polar_longitudinal_frequency_cm-1": 457, "lines": [{"frequency_cm-1": 42, "symmetry": "A1 (∥ c)", "relative_intensity": 0, "raman_active": true, "kinetic_energy": "S 53%, V 47%"}, {"frequency_cm-1": 42, "symmetry": "B2 (∥ b)", "relative_intensity": 0, "raman_active": true, "kinetic_energy": "S 54%, V 46%"}, {"frequency_cm-1": 50, "symmetry": "A2", "relative_intensity": null, "raman_active": true, "kinetic_energy": "Au 98%"}, {"frequency_cm-1": 51, "symmetry": "B1 (∥ a)", "relative_intensity": 0, "raman_active": true, "kinetic_energy": "Au 99%"}, {"frequency_cm-1": 93, "symmetry": "B2 (∥ b)", "relative_intensity": 0, "raman_active": true, "kinetic_energy": "Au 37%, V 34%, S 29%"}, {"frequency_cm-1": 93, "symmetry": "A1 (∥ c)", "relative_intensity": 0, "raman_active": true, "kinetic_energy": "Au 37%, V 33%, S 30%"}, {"frequency_cm-1": 119, "symmetry": "B2 (∥ b)", "relative_intensity": 0, "raman_active": true, "kinetic_energy": "Au 94%"}, {"frequency_cm-1": 205, "symmetry": "A2", "relative_intensity": null, "raman_active": true, "kinetic_energy": "V 69%, S 31%"}, {"frequency_cm-1": 219, "symmetry": "B1 (∥ a)", "relative_intensity": 0, "raman_active": true, "kinetic_energy": "S 99%"}, {"frequency_cm-1": 229, "symmetry": "B1 (∥ a)", "relative_intensity": 1, "raman_active": true, "kinetic_energy": "V 50%, Au 33%, S 16%"}, {"frequency_cm-1": 237, "symmetry": "A2", "relative_intensity": null, "raman_active": true, "kinetic_energy": "S 99%"}, {"frequency_cm-1": 238, "symmetry": "A2", "relative_intensity": null, "raman_active": true, "kinetic_energy": "S 99%"}, {"frequency_cm-1": 255, "symmetry": "B1 (∥ a)", "relative_intensity": 0, "raman_active": true, "kinetic_energy": "S 98%"}, {"frequency_cm-1": 347, "symmetry": "A1 (∥ c)", "relative_intensity": 48, "raman_active": true, "kinetic_energy": "V 53%, S 47%", "motion": "stretches V–S"}, {"frequency_cm-1": 347, "symmetry": "B2 (∥ b)", "relative_intensity": 100, "raman_active": true, "kinetic_energy": "V 51%, S 48%", "motion": "stretches V–S"}, {"frequency_cm-1": 371, "symmetry": "B2 (∥ b)", "relative_intensity": 51, "raman_active": true, "kinetic_energy": "V 51%, S 49%", "motion": "stretches V–S"}, {"frequency_cm-1": 371, "symmetry": "A1 (∥ c)", "relative_intensity": 7, "raman_active": true, "kinetic_energy": "V 50%, S 49%", "motion": "stretches V–S"}, {"frequency_cm-1": 443, "symmetry": "A1 (∥ c)", "relative_intensity": 4, "raman_active": true, "kinetic_energy": "S 100%", "motion": "stretches Au–S and V–S"}, {"frequency_cm-1": 445, "symmetry": "B2 (∥ b)", "relative_intensity": 2, "raman_active": true, "kinetic_energy": "S 94%", "motion": "stretches Au–S"}, {"frequency_cm-1": 456, "symmetry": "B1 (∥ a)", "relative_intensity": 9, "raman_active": true, "kinetic_energy": "S 65%, V 32%", "motion": "stretches V–S"}, {"frequency_cm-1": 458, "symmetry": "A2", "relative_intensity": null, "raman_active": true, "kinetic_energy": "S 69%, V 31%", "motion": "stretches V–S"}]}, "ground_state": {"method": "r²SCAN", "program": "dft", "energy_above_hull_meV_per_atom": 0, "magnetic_order": "antiferromagnetic"}, "notes_on_the_results": {"notes": ["In r²SCAN the gap is under 0.3 eV, so the crystal was relaxed again in r²SCAN+U, with a U of 1 eV on V. These results are for that crystal, and the structure that is given is the one from which it began. The new cell is 8.1% larger, with the space group Ama2, and its gap on the k-mesh is 0.57 eV. Any axes, sites and symmetries in these results are that group's. In our tests HSE06's electronic permittivity was 5% below the measured one in MnO, and 7 to 25% below PBEsol+U's in four oxides.", "The Born charges, as means over directions and each element's atoms, are 0.34 for Au, 1.28 for V and −0.81 for S. A line's dipole needn't follow from the mean Born charges, since their principal values run from 0.07 to 0.67 for Au, from 0.24 to 2.83 for V and from −1.46 to −0.30 for S.", "In r²SCAN+U the crystal relaxed again into space group Cmcm, with a volume 8% larger than the given structure's. So the given structure's own values may differ.", "The remaining notes are on the crystal's structure and ground state.", "In its magnetic order, a distortion strains the crystal by up to 0.4% and shifts atoms by up to 0.02 Å, which is averaged out in the structure that is given.", "Calculated moments can open a gap as narrow as this crystal's in one that is really a metal, as r²SCAN's do in TaSe₂, though a real gap may also be wider."]}, "run_times": {"this_property": ["r²SCAN+U single point, 8 runs (16 atoms, spin-polarised): from 10 s to 20 s (both of those: 20 k-points, light settings) on 4 vCPUs (AMD EPYC), summing to 2.0 min.", "r²SCAN+U single point, 2 runs (16 atoms, spin-polarised): 14 s (160 k-points) and 14 s (140 k-points) on 16 vCPUs (AMD EPYC).", "r²SCAN+U search for the lowest filling of the orbitals, 2 runs (16 atoms, 15 k-points, spin-polarised, light settings): 11 to 36 s each on 4 vCPUs (AMD EPYC).", "r²SCAN+U relaxation, 4 runs (16 atoms, spin-polarised): from 24 s (84 k-points, 7 steps) to 40 s (60 k-points, 6 steps) on 16 vCPUs (AMD EPYC), summing to 2.2 min.", "r²SCAN+U single point with band energies, 3 runs (16 atoms, 140 k-points, spin-polarised): from 23 s (bands at 25 k-points) to 38 s (bands at 103 k-points) on 16 vCPUs (AMD EPYC), summing to 86 s.", "r²SCAN+U finite-difference Γ-point phonons with their ground state (16 atoms, 100 k-points, spin-polarised): 7.4 min on 16 vCPUs (AMD EPYC).", "r²SCAN+U single point with Berry-phase polarisation, 14 runs (16 atoms, 231 k-points, spin-polarised): 13 s to 1.8 min each on 16 vCPUs (AMD EPYC), summing to 18 min.", "HSE06 single point (16 atoms, 30 k-points, spin-polarised): 8.2 min on 16 vCPUs (AMD EPYC).", "HSE06 DFPT permittivity and Born charges with their ground state (16 atoms, 30 k-points, further k-points of its own for the field's response, spin-polarised): 9.4 min on 32 vCPUs (AMD EPYC).", "Together these used 15 vCPU-hours."]}}